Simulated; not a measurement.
{"formula": "InSnSe3", "space_group": "P-31m", "property": "refractive index and optical absorption", "method": {"name": "r²SCAN+rVV10 by independent particles, moved to HSE06's gap, without excitons, local fields, phonons or spin–orbit coupling", "program": "dft", "known_error": "In our tests on 54 crystals with direct gaps over 1.2 eV, it missed the refractive index measured below the gap by 3% on average, while Abbe numbers were about a quarter too high, and absorption near the edge was often only half the measured."}, "notes": ["Local fields would lower the index and the absorption most for light polarised perpendicular to its layers. In our tests on four layered semiconductors, that index less the one within the layers was 0.2 to 0.6 too high, so a large birefringence may be half the real one, and a small one many times too small or of the wrong sign."], "caution": "Some of these results are doubtful; see the notes after them.", "structure": {"cell": {"a": 6.791, "c": 6.957}, "sites": [["In", "2c", "1/3", "2/3", 0], ["Sn", "2e", 0, 0, 0.1935], ["Se", "6k", 0.3691, 0, 0.2595]], "relaxed_in": "r²SCAN+rVV10", "starting_structure": "a calculated one from the Alexandria database"}, "values": {"refractive_index_at_long_wavelengths": 3.04, "electronic_permittivity": 9.24, "refractive_index_at_589_nm": 3.79, "refractive_index_at_589_nm_by_polarisation": {"across c": 4.0, "along c": 3.36}, "birefringence_at_long_wavelengths": 0.415, "birefringence_at_589_nm": 0.642, "abbe_number": null, "onset_of_direct_absorption_at_1_per_μm_eV": 1.5, "onset_above_band_gap_eV": 0.78, "onset_of_direct_absorption_at_10_per_μm_eV": 2.09, "direct_absorption_at_589_nm_per_μm": 10, "efficiency_of_an_ideal_solar_cell_0.5_μm_thick_by_direct_absorption_percent": 11.5}, "ground_state": {"method": "r²SCAN+rVV10", "program": "dft", "energy_above_hull_meV_per_atom": 84, "magnetic_order": "none"}, "notes_on_the_results": {"notes": ["Every transition is moved up by 0.35 eV, which makes the least direct gap 1.29 eV, as in HSE06. The band gap in HSE06 is 0.72 eV, and without phonons nothing is absorbed between the two.", "The transition across r²SCAN+rVV10's least direct gap, at Γ, is forbidden or nearly so: its Kane energy 2|p|²/m is under 0.01 eV. The first transition at that point whose mean Kane energy is 1 eV or more lies 0.19 eV higher.", "Some polarisation reaches 1 per μm at 1.48 eV, and at 1.84 eV all of them do, a spread of 0.36 eV. By axis, it is first reached at 1.48 eV across c and 1.84 eV along c.", "Up to 8 eV, the mean ε₂, smoothed by 0.1 eV, has peaks of 9.6 at 2.7 eV, 11 at 4.9 eV and 9.2 at 6.8 eV.", "Light of 589 nm lies above the direct gap, so the index there is the real part of a complex one, which we haven't tested and which can change fast with the wavelength. The mean index rises by 0.1198 from 656 to 486 nm, for an Abbe number of 23.4, which doesn't count, since the crystal absorbs at or near those wavelengths.", "Sunlight (AM1.5G) offers 59.8 mA/cm² above the band gap of 0.72 eV, of which a film 500 nm thick on a mirror, with no reflection at its front, absorbs 29.8 by direct transitions. With only the radiative loss of a perfect absorber with that gap, a film's efficiency would be 11.5%. With so indirect a gap a real film also absorbs with a phonon's help, as silicon does, and could be far more efficient.", "Spin–orbit coupling, which is left out, narrows the least direct gap by 0.12 eV, and may move the onsets by as much.", "The onsets share the error of HSE06's gap. In our tests on 27 semiconductors to which it gave under 1 eV, HSE06 missed the measured gap by 0.2 eV on average.", "The remaining notes are on the crystal's structure and ground state.", "In r²SCAN+rVV10, a gap as narrow as this crystal's is often half the real one, or less."]}, "run_times": {"this_property": ["HSE06 single point (10 atoms, 4×4×4 k-mesh): 12 s on 16 vCPUs (AMD EPYC).", "r²SCAN+rVV10 single point with independent-particle optics (10 atoms, 150 k-points, 75-point k-mesh for the optics, 125 bands, k·p interpolation between the k-points): 55 s on 4 vCPUs (AMD EPYC).", "r²SCAN+rVV10 single point with independent-particle optics (10 atoms, 150 k-points, 1 k-point for the optics, 16 empty bands): 27 s on 4 vCPUs (AMD EPYC).", "Together these used 8.7 vCPU-minutes."]}}